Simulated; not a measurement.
{"formula": "Tl2MoCl2F4", "space_group": "C2/m", "property": "orbital make-up of the electronic states", "method": {"name": "r²SCAN+U (U = 2.7 eV on Mo), with Löwdin's projections of the states", "program": "our DFT code", "known_error": "In our tests on eleven compounds of Cr to Ni, VASP's U, which acts on other orbitals than our DFT code's, gave the d states 1 to 9 points more of the valence edge, in one made the lowest empty state another band's, and moved the d states' centre up by up to 0.4 eV and the anion's p down by up to 0.6 in the five where those were compared, while another choice of orbitals often changes a share by 10 to 60% of itself."}, "notes": ["Our DFT code projects the states on free atoms' orbitals, made orthogonal by Löwdin's method, and our own script averages over energy, so counts and shares are approximate.", "A shell's centre is the mean energy of the middle 80% of its filled states, over all its element's atoms, and its marks are the means around their 10% and 90% points. Its count includes its share of the bonds, so a formally empty shell has one too.", "What a shell has below the lowest energy that is counted, as in the 2s bands of N, O and F, is left out, so its count can be short.", "Energies are from the valence-band top, and states are counted down to −12 eV, or −17 for Tl 6s. A shell may have gaps between its marks, so its centre is a mean and needn't be a level. Weight in a distant band can pull a mark far out, and the centre too.", "The U lowers the filled states of the shell that it acts on and raises the empty ones, so these figures depend on its size.", "The shares of the highest filled and the lowest empty state are means over any states that are degenerate with them. Those within 0.3 eV can differ, since a flatter band nearby can outweigh that state.", "The rest of the states lies in shells that aren't named, such as most elements' outer s, or in no orbital, as between the atoms. Most metals' empty p shells aren't projected on, so their neighbours' counts and shares take in part of that weight.", "These states are calculated without spin–orbit coupling, which would split Tl 6p.", "The remaining notes are on the crystal's structure and ground state.", "The gap in r²SCAN+U may be too narrow, but a U on Mo or W can also open a gap in a crystal that is really a metal.", "r²SCAN+U can choose the wrong magnetic order, or give one to a crystal that really has none."], "caution": "The crystal's structure or ground state is in some doubt; see the notes after the results.", "values": {"filled_shells": {"Tl 6s": {"electrons_per_atom": 1.9, "centre_eV": -3.03, "lower_mark_eV": -5.4, "upper_mark_eV": -1.0}, "Tl 6p": {"electrons_per_atom": 0.5, "centre_eV": -3.36, "lower_mark_eV": -5.6, "upper_mark_eV": -1.2}, "Mo 4d": {"electrons_per_atom": 3.6, "centre_eV": -3.74, "lower_mark_eV": -6.0, "upper_mark_eV": -0.2}, "Cl 3p": {"electrons_per_atom": 5.4, "centre_eV": -2.34, "lower_mark_eV": -4.2, "upper_mark_eV": -1.0}, "F 2p": {"electrons_per_atom": 5.5, "centre_eV": -4.14, "lower_mark_eV": -5.8, "upper_mark_eV": -2.7}}, "shares_within_0.3_eV_of_the_valence_band_top_percent": {"Mo 4d": 42, "Cl 3p": 30, "F 2p": 19, "Tl 6s": 6, "Tl 6p": 2, "the rest": 2}, "shares_within_0.3_eV_of_the_conduction_band_bottom_percent": {"Mo 4d": 73, "F 2p": 22, "Tl 6p": 2, "the rest": 3}, "shares_of_the_highest_filled_state_percent": {"Mo 4d": 37, "Cl 3p": 33, "F 2p": 18, "Tl 6s": 9, "Tl 6p": 1, "the rest": 1}, "shares_of_the_lowest_empty_state_percent": {"Mo 4d": 72, "F 2p": 21, "Tl 6p": 3, "the rest": 4}}, "structure": {"cell": {"a": 11.736, "b": 6.208, "c": 5.209, "beta": 94.07}, "sites": [["Tl", "4i", 0.3552, 0, 0.3362], ["Mo", "2a", 0, 0, 0], ["Cl", "4i", 0.1869, 0, 0.8158], ["F", "8j", 0.0536, 0.2249, 0.2369]], "relaxed_in": "r²SCAN+U (U = 2.7 eV on Mo)", "starting_structure": "a calculated one, made by putting other elements into a structure from the Materials Project or the Crystallography Open Database and relaxing it with the learned potential PET-OMat"}, "ground_state": {"method": "r²SCAN+U", "program": "our DFT code", "energy_above_hull_meV_per_atom": 0, "magnetic_order": "antiferromagnetic", "kind_of_order_is_decided_in_this_method": false}, "notes_on_the_results": {"notes": ["The remaining notes are on the crystal's structure and ground state.", "The magnetic order is undecided, since the lowest states are too close to rank with confidence.", "The gap depends on the order: in r²SCAN+U and on the same k-points, another state, with a net moment of 2.0 μB per formula unit, has a gap that is 0.09 eV narrower.", "The electrons with a U may settle in several states, and this is the lowest that a search found in this cell."]}, "run_times": {"this_property": ["Our DFT code, r²SCAN+U single point with density of states (18 atoms, 60 k-points, 495-point k-mesh for the density of states, spin-polarised): 64 s on 16 vCPUs (Intel Xeon)."]}}